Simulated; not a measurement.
{"formula": "Cs2PdNp3O12", "space_group": "R-3m", "property": "magnetic ground state among collinear orders", "method": {"name": "r²SCAN", "program": "dft", "known_error": "On compounds of Ce, Yb and the actinides in our tests, it told rightly whether a magnet has a net moment or is an antiferromagnet in 29 of 41, and gave moments to 30 of 43 that have no magnetic order."}, "notes": ["The moments are spins alone, and a site's is that within a sphere whose radius is about 0.4 of its atom's shortest bond.", "A label such as O1 counts that element's sites, in the structure's order.", "The values with spin–orbit coupling rest on a further run, with no atom moved and the spins started along c. All the others leave it out. A small change in an actinide's spin doesn't show that the coupling matters little.", "A partly filled 5f shell has several states in r²SCAN, and a calculation can end in one that is up to 0.1 eV per atom above the lowest, with another gap and another ranking of the magnetic orders.", "The moments on neptunium are the spins alone, without the orbital moment, which opposes the spin and is usually as large or larger. The real moments on neptunium, and their order, may be quite different, or they may vanish.", "r²SCAN puts the filled 5f levels of neptunium too high and the empty ones too low, so the real gap may be much wider than r²SCAN's, as it was by 1.5 to 2 eV in our tests of three dioxides.", "With spin–orbit coupling a gap in r²SCAN is usually too narrow, so it needn't be nearer the real one than the gap without."], "caution": "Some of these results are doubtful; see the notes after them.", "structure": {"cell": {"a": 7.802, "c": 17.824}, "sites": [["Cs", "6c", 0, 0, 0.3718], ["Pd", "3a", 0, 0, 0], ["Np", "9d", 0.5, 0, 0.5], ["O", "18h", 0.1271, 0.8729, 0.1946], ["O", "18h", 0.122, 0.878, 0.9389]], "relaxed_in": "r²SCAN", "starting_structure": "a calculated one from the Alexandria database"}, "values": {"magnetic_order": "antiferromagnetic", "kind_of_order_is_decided_in_this_method": false, "net_moment_μB_per_formula_unit": 0.0, "site_moments_μB": {"Np": [0.99, -0.99], "O1": [0.06, -0.06, 0.0], "O2": [0.03, -0.03]}, "with_spin_orbit": {"sizes_of_spin_moments_μB": {"Np": 0.92}}, "without_it_on_the_same_k_points": {"sizes_of_spin_moments_μB": {"Np": 0.99}}, "list_of_orders": [{"order": "the ground state's order (spins opposed in 2/3 of the Np–Np pairs at 3.90 Å, 1/3 at 6.35 Å and 2/3 at 6.76 Å)", "energy_meV_per_magnetic_atom": -6.9}, {"order": "spins opposed in 2/3 of the Np–Np pairs at 3.90 Å, 1/3 at 6.35 Å and 1/3 at 6.76 Å", "energy_meV_per_magnetic_atom": -6.7}, {"order": "spins opposed in 2/3 of the Np–Np pairs at 3.90 Å, 2/3 at 6.35 Å and 2/3 at 6.76 Å", "energy_meV_per_magnetic_atom": -6.6}, {"order": "spins opposed in 2/3 of the Np–Np pairs at 3.90 Å, 2/3 at 6.35 Å and 1/3 at 6.76 Å", "energy_meV_per_magnetic_atom": -6.6}, {"order": "parallel spins", "energy_meV_per_magnetic_atom": 0}]}, "ground_state": {"method": "r²SCAN", "program": "dft", "energy_above_hull_meV_per_atom": 0}, "notes_on_the_results": {"notes": ["By their coarse meshes of k-points, the list's energies can be several meV off.", "The magnetic order is undecided, since the lowest states are too close to rank with confidence. One of them has a net moment of 1.0 μB per formula unit, and the values are for another. Spins are opposed in 2/3 of the Np–Np pairs at 3.90 Å.", "This is the lowest state found from seven collinear starts. The list's distances and energies, per Np, are from rougher runs with fewer k-points, on the structure relaxed from parallel spins. With the full k-points, and relaxed only where that promised a gain, this state lies 6.8 meV per Np below parallel spins. Relaxing this order promised next to no gain, so its structure is the one to which the parallel start relaxed. The gap depends on the order: in r²SCAN and on the same k-points, another state, with a net moment of 1.0 μB per formula unit, has a gap that is 0.14 eV narrower. The list leaves out further states, from 0.0 up.", "The ground state's band edges weren't searched for again with spin–orbit coupling, so its gap with that may be too wide."]}}